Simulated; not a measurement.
{"title": "Selective deposition: binding and first reactions of BuSH [butanethiol] on Si(110), with one H on each top Si atom", "notation": "A star marks what is bound to the surface.", "series": [{"series": "Selective deposition: BuSH [butanethiol] on each surface", "what_changes": "the surface"}, {"series": "Selective deposition: each inhibitor on Si(110), with one H on each top Si atom", "what_changes": "the inhibitor"}], "method": {"slab": "The slab was cut from the bulk crystal, with 5 atomic layers and an H-capped back. The lowest layer and its H are held. For this record DFT relaxed all but the 24 held atoms of the slab's 84 (Si₆₀H₂₄), in a periodic cell of 11.53 by 10.87 Å at 90° (1.25 nm²) that is 30 Å high.", "dft": "Plane-wave PAW DFT, with a cutoff of 510 eV (around which the plane waves fade out), a 2×2 mesh of k-points shifted from Γ by 0.5 and 0.5 of a step, Gaussian smearing of 0.01 eV and a dipole correction. Each gas is one molecule in a box, at the same cutoff. Structures were converged on r²SCAN+rVV10's own forces, to 0.03 eV/Å unless a doubt says otherwise, by our optimiser, in which a learned potential only chooses the next point. Each energy is then a single point with a search for lower electronic states, magnetic ones included. The values in HSE06-D3(BJ), optB88-vdW, rev-vdW-DF2 and ωB97M-V are such single points on r²SCAN+rVV10's structures, and not those methods' own minima or saddles.", "search_for_poses": "Poses of the whole molecule were proposed by the learned potential PET-MAD-S 1.6.0 and another learned potential, from 240 starts and by brief heating. DFT relaxed 6 of the lowest. The bound state is the lowest that stayed whole, of those and of the reactions' own starts, and a lower one may exist.", "search_for_reactions": "The sorts of reaction were chosen by rule, from the molecule's groups and the face's sites. Each was searched with the potential PET-MAD (PET-MAD-S 1.6, learned from r²SCAN without spin), with D3(BJ) added, from many docked starts at a few sites of each kind and from the lowest poses, by climbing from half-made bonds and by driving them. A second search with a learned potential proposed further paths. DFT followed the likeliest paths of the likeliest sorts, going by their tops and by how firmly their products are held. A product is its own path's, and a lower one may lie at another site. A saddle has a negative curvature in DFT, and was followed down on both sides. No barrier was searched for between the gas, the bound state and a path's own start. A lower path, or another reaction altogether, may exist.", "warnings": "The optimiser's points go through the program's interface for dynamics, which can warn of a trajectory's energy whenever the search jumps to an unrelated structure. A real change of electronic state at a given structure shows against its single point, and is then listed as a doubt.", "states": "All of these are r²SCAN+rVV10's, unless a key names another method. An atom's number is its place in the cell, and a bonded neighbour is any atom within about 1.3 times the sum of the covalent radii, which at a saddle can be a mere contact. Energies count from the surface before the step, with any arriving gas far away. An imaginary wavenumber is from DFT's curvature along a direction that the optimiser's model gave, so its size is a lower limit. Bader's charges are left out where their basins were doubtful, and on a slab with covalent bonds between like atoms, where their signs can mislead. Löwdin's are on another scale, and are too positive by the electrons that their orbitals miss, as their mean shows. A slab's gap and edges are those of the whole thin slab at its k-points, surface states and underside included, so they aren't the material's own. Those points omit Γ, so they can overstate even the slab's gap, and serve only to compare states. Where a molecule has no bound empty level, its LUMO is a state of its box. The dipole is the whole cell's, and is positive where its positive end is on top. Lists of vibrations hold the other atoms still, and so can give a smaller imaginary one. Positions are those of the molecule and the atoms that hold it, with the vacuum along +z."}, "known_errors": ["This method's transition states missed our check against measurements: r²SCAN+rVV10 put 18 of 19, mostly of small molecules on silicon and metals, lower against the gas than experiments do, and was off by 0.38 eV on average (76% of their mean size, or 3.7 decades in a rate at 250 °C), and rev-vdW-DF2 by 0.30 eV (59%). A second check judged r²SCAN+rVV10's mean errors by pass marks that we fixed beforehand. Its measurements are mostly of small molecules, and its desorptions mostly of weakly bound ones, near 200 K. The 55 free-energy barriers to desorption from metals were 22% off, mostly too high, which passes, but is no better than guessing one value for all (rev-vdW-DF2 was 30% off, mostly too low, and misses). Without Au and Ag r²SCAN+rVV10's error is 32%, which would miss. The 31 on bare oxides and graphite were 18% off, which passes (rev-vdW-DF2 was 29% off, and misses). The 20 prefactors of desorption were 1.5 decades off, mostly too high, which only just passes, but is no better than guessing one value for all. The 16 free-energy barriers to a first reaction on metals were 26% off, mostly too low, which misses (rev-vdW-DF2 was 26% off, mostly too low, and misses). The 14 free-energy barriers to a layer's decomposition on metals were 51% off, mostly too high, which misses, and is no better than guessing one value for all (rev-vdW-DF2 was 50% off, and misses). The worst was four times too high, in a perfect layer that left its fragments no free site, and 3 more layers gave no value. The 10 chances that a precursor reacts at a collision were 4.2 decades off, too high in 8, which misses, and is no better than guessing one value for all (rev-vdW-DF2 was 4.0 decades off, too high in 8, and misses). About half of those references are our estimates from the dose that saturates a face, whereas the calculation is for its best site. The 12 chances that H₂ or CH₄ reacts at a collision with a metal were 1.6 decades off, too high in 12, which passes (rev-vdW-DF2 was 1.0 decades off, too high in 10, and passes). The 43 full layers' densities were 27% off, which misses. On metals the outcome was right for 42 of 43 molecules that react on heating, and 18 of 27 that leave whole, which misses. Another 5 of its slowest cases hadn't ended. No rate was checked for a precursor of Mo, Ru or Hf, on a native oxide, or for any precursor on a layer.", "In r²SCAN+rVV10, 39 bound states moved by 0.02 eV on average (1% of the binding), and by 0.2 eV at most. The tops of 34 fastest reactions moved by 0.11 eV (11% of the barrier): four were lower by 0.1 to 0.5 eV, and three were higher, the worst by 0.8 and 1.2 eV. Once a slower reaction's top fell by 0.5 eV, which made it the fastest. Both searches share their potentials and their rules for sites, so they can miss the same path.", "Outside the rates, energies are electronic ones, extrapolated to no smearing, with no zero-point, thermal or entropy terms and no spin–orbit coupling. They hold for this slab and coverage, and the slab's size wasn't varied for this case.", "The face is one ideal slab, without steps, defects or impurities other than any that its description names, and it carries one such molecule in each cell.", "These are calculated steps on ideal slabs, and no forecast of whether or where a film grows, even where the methods agree. A rule that we built on such steps called 22 of 50 published cases of selective deposition rightly (44%), where always saying “no selectivity” gets 25."], "binding": {"value": {"quantity": "adsorption energy, which is negative where it binds. With its sign turned it's the barrier to desorption, if none lies in the way of adsorption", "eV": {"r²SCAN+rVV10": -0.38, "HSE06-D3(BJ)": -0.47, "optB88-vdW": -0.52, "rev-vdW-DF2": -0.39, "ωB97M-V": -0.47}, "agreement": "The slab's 5 methods with dispersion agree on the sign, and span 0.14 eV, or 37% of r²SCAN+rVV10's value."}, "relaxed_poses_above_the_lowest_in_r²SCAN+rVV10_eV": "0.00, 0.02, 0.02, 0.03, 0.03, 0.04. These are the relaxations' own energies, before any search for a lower magnetic state.", "held_by": "no bond or hydrogen bond, going by distances", "shortest_distances_Å": {"its H to the face's Si": 3.02}, "states": {"the surface alone": {"bonded_neighbours_Å": {"Si56": "H80 1.50, Si53 2.34, Si49 2.34, Si38 2.35", "H80": "Si56 1.50"}, "loewdin_charges_e": {"Si56": 0.14, "H80": -0.05, "mean of all atoms": 0.04}, "gap_eV": {"r²SCAN+rVV10": 2.07, "HSE06-D3(BJ)": 2.5}, "band_edges_from_the_vacuum_eV": {"r²SCAN+rVV10": {"highest_filled": -5.3, "lowest_empty": -3.23}, "HSE06-D3(BJ)": {"highest_filled": -5.52, "lowest_empty": -3.02}}, "dipole_e_Å": 0.0}, "the free molecule": {"bonded_neighbours_Å": {"S89": "H99 1.34, C88 1.82", "H95": "C87 1.09", "H97": "C88 1.09"}, "loewdin_charges_e": {"S89": -0.04, "H95": 0.19, "H97": 0.21, "mean of all atoms": 0.04}, "homo_lumo_gap_eV": {"r²SCAN+rVV10": 5.37, "HSE06-D3(BJ)": 5.76}}, "the bound molecule": {"bonded_neighbours_Å": {"Si56": "H80 1.49, Si38 2.34, Si53 2.34, Si49 2.35", "H80": "Si56 1.49", "S89": "H99 1.34, C88 1.82", "H95": "C87 1.10", "H97": "C88 1.09"}, "loewdin_charges_e": {"Si56": 0.13, "H80": -0.07, "S89": -0.03, "H95": 0.17, "H97": 0.17, "mean of all atoms": 0.04}, "gap_eV": {"r²SCAN+rVV10": 2.07, "HSE06-D3(BJ)": 2.5}, "dipole_e_Å": -0.02}}, "vibrations": {"method": "r²SCAN+rVV10, harmonic, with imaginary wavenumbers written as negative", "moving_atoms": "C4H10S", "zero_point_energy_less_the_reactants_eV": 0.01, "wavenumbers_per_cm": [3093, 3083, 3075, 3048, 3024, 3016, 3012, 2999, 2991, 2660, 1499, 1491, 1484, 1472, 1459, 1399, 1374, 1326, 1323, 1302, 1248, 1227, 1132, 1105, 1063, 1025, 954, 904, 855, 763, 733, 705, 395, 336, 259, 244, 170, 151, 128, 101, 53, 49, 31, 21, 2]}, "positions_Å": "Si38 3.84 6.79 12.95; Si49 5.77 4.10 14.90; Si53 1.92 4.09 14.87; Si56 3.84 5.43 14.86; H80 3.81 6.36 16.03; C85 0.51 6.71 19.05; C86 1.55 5.61 18.87; C87 2.98 6.15 18.88; C88 4.01 5.06 18.65; S89 5.73 5.66 18.58; H90 0.64 7.21 20.01; H91 0.60 7.46 18.26; H92 -0.50 6.31 19.01; H93 1.38 5.09 17.92; H94 1.44 4.85 19.65; H95 3.08 6.92 18.11; H96 3.18 6.65 19.84; H97 3.79 4.51 17.73; H98 4.00 4.34 19.46; H99 5.53 6.57 17.62"}, "reactions": [{"sort": "coupling of its S–H with the face's Si–H, which frees H₂", "equation": "Si–H* + BuSH → Si–SBu* + H₂", "reacting_bonds": {"where_the_path's_search_began": "at a SiH bonded to three Si, with that group's own hydrogen", "bonds_to_form": ["H83–H99", "S89–Si59"], "bonds_to_break": ["Si59–H83", "S89–H99"]}, "outcome": "One saddle was found on the path.", "values": [{"quantity": "barrier, from the bound molecule to the highest saddle", "eV": {"r²SCAN+rVV10": 1.78, "HSE06-D3(BJ)": 1.82, "optB88-vdW": 1.8, "rev-vdW-DF2": 1.7, "ωB97M-V": 2.15}, "agreement": "The slab's 5 methods with dispersion span 0.45 eV, or 25% of r²SCAN+rVV10's value."}, {"quantity": "energy of the highest saddle, from the reactants apart", "eV": {"r²SCAN+rVV10": 1.4, "HSE06-D3(BJ)": 1.35, "optB88-vdW": 1.28, "rev-vdW-DF2": 1.31, "ωB97M-V": 1.68}, "agreement": "The slab's 5 methods with dispersion agree on the sign, and span 0.40 eV, or 29% of r²SCAN+rVV10's value."}, {"quantity": "reaction energy with all the products on the surface, from the reactants apart", "eV": {"r²SCAN+rVV10": -0.74, "HSE06-D3(BJ)": -0.84, "optB88-vdW": -0.9, "rev-vdW-DF2": -0.78, "ωB97M-V": -0.76}, "agreement": "The slab's 5 methods with dispersion agree on the sign, and span 0.16 eV, or 22% of r²SCAN+rVV10's value."}, {"quantity": "reaction energy with the by-product in the gas, from the reactants apart", "eV": {"r²SCAN+rVV10": -0.7, "HSE06-D3(BJ)": -0.78, "optB88-vdW": -0.84, "rev-vdW-DF2": -0.73, "ωB97M-V": -0.71}, "agreement": "The slab's 5 methods with dispersion agree on the sign, and span 0.14 eV, or 20% of r²SCAN+rVV10's value."}, {"quantity": "desorption energy of the by-product, which includes the surface's relaxation afterwards, with no barrier searched for", "eV": {"r²SCAN+rVV10": 0.04, "HSE06-D3(BJ)": 0.06, "optB88-vdW": 0.07, "rev-vdW-DF2": 0.05, "ωB97M-V": 0.05}, "agreement": "The slab's 5 methods with dispersion agree on the sign, and span 0.03 eV, about a value near zero."}], "states": [{"state": "the path's start", "is": "a minimum", "energy_eV": -0.31, "lengths_Å": {"H83–H99": 2.12, "S89–Si59": 4.39, "Si59–H83": 1.5, "S89–H99": 1.34}, "bonded_neighbours_Å": {"Si59": "H83 1.50, Si54 2.34, Si52 2.35, Si41 2.35", "H83": "Si59 1.50", "S89": "H99 1.34, C88 1.83", "H99": "S89 1.34"}, "loewdin_charges_e": {"Si59": 0.13, "H83": -0.07, "S89": -0.04, "H99": 0.12, "mean of all atoms": 0.04}, "gap_eV": {"r²SCAN+rVV10": 2.06, "HSE06-D3(BJ)": 2.5}, "dipole_e_Å": 0.0}, {"state": "the saddle", "is": "a saddle", "energy_eV": 1.4, "lengths_Å": {"H83–H99": 1.07, "S89–Si59": 2.53, "Si59–H83": 1.72, "S89–H99": 1.57}, "angles_deg": {"Si59–H83–H99": 88, "S89–H99–H83": 148, "H83–Si59–S89": 71, "H99–S89–Si59": 52}, "imaginary_wavenumber_per_cm": 1150, "bonded_neighbours_Å": {"Si59": "H83 1.72, Si54 2.35, Si41 2.38, Si52 2.39, S89 2.53", "H83": "Si59 1.72", "S89": "H99 1.57, C88 1.84, Si59 2.53", "H99": "S89 1.57"}, "loewdin_charges_e": {"Si59": 0.29, "H83": -0.14, "S89": -0.04, "H99": 0.15, "mean of all atoms": 0.04}, "gap_eV": {"r²SCAN+rVV10": 1.93, "HSE06-D3(BJ)": 2.37}, "dipole_e_Å": 0.26}, {"state": "the path's end", "is": "a minimum", "energy_eV": -0.74, "lengths_Å": {"H83–H99": 0.74, "S89–Si59": 2.16, "Si59–H83": 5.65, "S89–H99": 3.54}, "bonded_neighbours_Å": {"Si59": "S89 2.16, Si52 2.35, Si54 2.35, Si41 2.37", "H83": "H99 0.74", "S89": "C88 1.84, Si59 2.16", "H99": "H83 0.74"}, "loewdin_charges_e": {"Si59": 0.24, "H83": 0.04, "S89": -0.09, "H99": 0.03, "mean of all atoms": 0.04}, "gap_eV": {"r²SCAN+rVV10": 2.06, "HSE06-D3(BJ)": 2.49}, "dipole_e_Å": 0.2}, {"state": "the surface after the step", "is": "a minimum", "lengths_Å": {"S89–Si59": 2.15}, "bonded_neighbours_Å": {"Si59": "S89 2.15, Si52 2.35, Si54 2.35, Si41 2.37", "S89": "C88 1.84, Si59 2.15"}, "loewdin_charges_e": {"Si59": 0.24, "S89": -0.09, "mean of all atoms": 0.04}, "gap_eV": {"r²SCAN+rVV10": 2.05, "HSE06-D3(BJ)": 2.49}, "band_edges_from_the_vacuum_eV": {"r²SCAN+rVV10": {"highest_filled": -4.99, "lowest_empty": -2.94}, "HSE06-D3(BJ)": {"highest_filled": -5.25, "lowest_empty": -2.75}}, "dipole_e_Å": 0.2}, {"state": "the leaving gas", "is": "a molecule of H₂", "lengths_Å": {"H83–H99": 0.74}, "bonded_neighbours_Å": {"H83": "H99 0.74", "H99": "H83 0.74"}, "loewdin_charges_e": {"H83": 0.04, "H99": 0.04, "mean of all atoms": 0.04}, "homo_lumo_gap_eV": {"r²SCAN+rVV10": 10.91, "HSE06-D3(BJ)": 11.49}}], "vibrations_at_its_top": {"method": "r²SCAN+rVV10, harmonic, with imaginary wavenumbers written as negative", "moving_atoms": "C4H11SSi", "zero_point_energy_less_the_reactants_eV": -0.07, "wavenumbers_per_cm": [3096, 3082, 3071, 3050, 3029, 3013, 3007, 3000, 2993, 1524, 1498, 1492, 1481, 1465, 1456, 1419, 1401, 1384, 1335, 1317, 1295, 1245, 1218, 1149, 1101, 1082, 1062, 1003, 924, 878, 854, 804, 742, 646, 594, 470, 391, 360, 304, 273, 267, 248, 191, 146, 114, 111, 70, 55, 34, 24, -1156]}, "positions_Å": {"the saddle": "Si41 0.00 12.22 13.00; Si52 -1.89 9.52 14.85; Si54 1.95 9.49 14.87; Si59 0.07 10.89 14.97; H83 1.12 12.11 15.56; C85 -1.78 7.48 19.06; C86 -1.39 8.95 18.98; C87 -0.02 9.14 18.33; C88 0.43 10.59 18.22; S89 -0.72 11.65 17.25; H90 -1.82 7.04 18.06; H91 -1.06 6.91 19.64; H92 -2.76 7.36 19.51; H93 -1.38 9.40 19.98; H94 -2.14 9.50 18.40; H95 0.74 8.61 18.91; H96 -0.03 8.68 17.34; H97 1.41 10.66 17.75; H98 0.49 11.06 19.20; H99 0.45 12.24 16.38", "the surface after the step": "Si41 0.00 12.22 13.01; Si52 -1.93 9.48 14.84; Si54 1.94 9.49 14.86; Si59 0.00 10.81 14.91; C85 -2.21 8.64 19.13; C86 -1.50 9.93 18.75; C87 -0.08 9.69 18.28; C88 0.71 10.95 17.96; S89 -0.03 12.04 16.67; H90 -2.24 7.95 18.28; H91 -1.70 8.13 19.94; H92 -3.24 8.82 19.44; H93 -1.50 10.61 19.61; H94 -2.06 10.45 17.96; H95 0.48 9.15 19.06; H96 -0.08 9.03 17.41; H97 1.73 10.71 17.65; H98 0.77 11.60 18.83"}}, {"sort": "scission of its S–H bond", "equation": "BuSH → SBu* + H*, by S–H scission, opening one of the face's Si–Si bonds", "reacting_bonds": {"where_the_path's_search_began": "with the molecule's H brought to a Si atom bonded to four Si, and its S to a SiH bonded to three Si, across the bond between those", "bonds_to_form": ["H99–Si37", "S89–Si55"], "bonds_to_break": ["S89–H99", "Si37–Si55"]}, "outcome": "One saddle was found on the path.", "values": [{"quantity": "barrier, from the bound molecule to the highest saddle", "eV": {"r²SCAN+rVV10": 1.68, "HSE06-D3(BJ)": 1.6, "optB88-vdW": 1.62, "rev-vdW-DF2": 1.57, "ωB97M-V": 1.78}, "agreement": "The slab's 5 methods with dispersion span 0.21 eV, or 12% of r²SCAN+rVV10's value."}, {"quantity": "energy of the highest saddle, from the reactants apart", "eV": {"r²SCAN+rVV10": 1.3, "HSE06-D3(BJ)": 1.13, "optB88-vdW": 1.1, "rev-vdW-DF2": 1.18, "ωB97M-V": 1.31}, "agreement": "The slab's 5 methods with dispersion agree on the sign, and span 0.21 eV, or 16% of r²SCAN+rVV10's value."}, {"quantity": "reaction energy with all the products on the surface, from the reactants apart", "eV": {"r²SCAN+rVV10": -0.24, "HSE06-D3(BJ)": -0.27, "optB88-vdW": -0.43, "rev-vdW-DF2": -0.25, "ωB97M-V": -0.36}, "agreement": "The slab's 5 methods with dispersion agree on the sign, and span 0.19 eV, or 79% of r²SCAN+rVV10's value."}], "states": [{"state": "the saddle", "is": "a saddle", "energy_eV": 1.3, "lengths_Å": {"H99–Si37": 2.61, "S89–Si55": 2.26, "S89–H99": 1.37, "Si37–Si55": 3.41}, "angles_deg": {"S89–H99–Si37": 132, "Si55–Si37–H99": 52, "H99–S89–Si55": 94, "Si37–Si55–S89": 78}, "imaginary_wavenumber_per_cm": 97, "bonded_neighbours_Å": {"Si37": "Si34 2.36, Si44 2.37, Si46 2.37", "Si55": "H79 1.51, S89 2.26, Si50 2.34, Si54 2.34", "S89": "H99 1.37, C88 1.83, Si55 2.26", "H99": "S89 1.37"}, "loewdin_charges_e": {"Si37": -0.29, "Si55": 0.3, "S89": 0.33, "H99": 0.15, "mean of all atoms": 0.04}, "gap_eV": {"r²SCAN+rVV10": 1.77, "HSE06-D3(BJ)": 2.2}, "dipole_e_Å": 0.74}, {"state": "the path's end", "is": "a minimum", "energy_eV": -0.24, "lengths_Å": {"H99–Si37": 1.49, "S89–Si55": 2.14, "S89–H99": 2.87, "Si37–Si55": 4.03}, "bonded_neighbours_Å": {"Si37": "H99 1.49, Si34 2.34, Si44 2.34, Si46 2.35", "Si55": "H79 1.50, S89 2.14, Si50 2.37, Si54 2.38", "S89": "C88 1.84, Si55 2.14", "H99": "Si37 1.49"}, "loewdin_charges_e": {"Si37": 0.16, "Si55": 0.36, "S89": -0.09, "H99": -0.09, "mean of all atoms": 0.04}, "gap_eV": {"r²SCAN+rVV10": 2.1, "HSE06-D3(BJ)": 2.54}, "dipole_e_Å": 0.16}]}], "rates": {"about": "Rates are by transition-state theory, from each named method's energies on r²SCAN+rVV10's structures, with a value for each temperature. The spread is the range of the methods' logarithms. rev-vdW-DF2 and optB88-vdW are close kin, so their agreement shows little. Gases are ideal, with their translation, rigid rotation, symmetry number and spin. Calculated vibrations are r²SCAN+rVV10's harmonic ones, of the whole molecule and of the surface's light atoms that it engages. A small imaginary one counts as real, and any under 50 cm⁻¹ is raised to that. Estimated vibrations come from a rule of ours, which turns a gas's rigid motions into soft vibrations and is fitted to calculated ones, so their prefactors are only typical ones. On 919 calculated states, most of them outside that fit, it misses the free energy's thermal part by 12% on average (about 13-fold in a rate at 280 °C), and by far more with bulky ligands, so it's shifted to match a like calculated state where there is one. Every site is taken to cover 0.2 nm², to match the calculated one, to ignore its neighbours and to trap each molecule that strikes it while it's empty. Desorption follows from that by detailed balance. “At once” marks a constant over kT/h, about 10¹³ s⁻¹, where this theory fails and no spread is given. A reaction's rate is how fast an unreacted site is converted for good, if that were its only reaction. A product can fall back until its by-product leaves, or until a further step uses it up, which is assumed to take a second. Only the time that a site spends unreacted is counted, so a rate can exceed that step's. The rate includes the wait for a molecule, so it can't exceed the collisions, and methods that all reach that limit may still differ on the barrier. Tunnelling, other conformers and a weakly bound molecule's free gliding are left out, so the spread isn't the whole error. These are single steps on an ideal face, and not rates of growth.", "celsius": [150, 250, 350, 450], "gas_pressure_Pa": 10, "log10_collisions_with_a_site_per_second": [4.4, 4.4, 4.3, 4.3], "the_whole_molecule": {"vibrations": "calculated", "entropy_of_adsorption_J_per_mol_K_at_250_C_and_1_bar": -160, "desorption": {"log10_rate_constant_per_second": {"r²SCAN+rVV10": ["at once", "at once", "at once", "at once"], "rev-vdW-DF2": ["at once", "at once", "at once", "at once"], "optB88-vdW": [11.5, 12.5, "at once", "at once"], "HSE06-D3(BJ)": [12.1, 13.0, "at once", "at once"], "ωB97M-V": [12.2, "at once", "at once", "at once"]}}, "log10_share_of_sites_taken_if_it_did_not_react": {"r²SCAN+rVV10": [-8.7, -9.4, -9.9, -10.2], "rev-vdW-DF2": [-8.6, -9.4, -9.8, -10.2], "optB88-vdW": [-7.1, -8.1, -8.8, -9.2], "HSE06-D3(BJ)": [-7.7, -8.6, -9.2, -9.6], "ωB97M-V": [-7.8, -8.7, -9.2, -9.6], "spread": [1.6, 1.3, 1.1, 1.0]}}, "reactions": [{"equation": "Si–H* + BuSH → Si–SBu* + H₂", "vibrations": "calculated and estimated", "over_its_transition_state_from_the_bound_molecule": {"log10_prefactor_per_second_at_250_C": 11.8, "arrhenius_activation_energy_eV_at_250_C": {"r²SCAN+rVV10": 1.69, "rev-vdW-DF2": 1.61, "optB88-vdW": 1.71, "HSE06-D3(BJ)": 1.73, "ωB97M-V": 2.05}, "log10_rate_constant_per_second": {"r²SCAN+rVV10": [-8.3, -4.4, -1.8, 0.1], "rev-vdW-DF2": [-7.3, -3.7, -1.2, 0.6], "optB88-vdW": [-8.5, -4.6, -2.0, -0.1], "HSE06-D3(BJ)": [-8.7, -4.8, -2.1, -0.2], "ωB97M-V": [-12.6, -7.9, -4.8, -2.5], "spread": [5.3, 4.2, 3.6, 3.1]}}, "log10_reverse_rate_constant_per_second": {"r²SCAN+rVV10": [-11.5, -6.8, -3.6, -1.3], "rev-vdW-DF2": [-11.0, -6.4, -3.3, -1.0], "optB88-vdW": [-12.1, -7.3, -4.0, -1.6], "HSE06-D3(BJ)": [-12.2, -7.3, -4.0, -1.7], "ωB97M-V": [-15.2, -9.8, -6.1, -3.4], "spread": [4.2, 3.4, 2.8, 2.4]}, "desorption_of_its_by_product": "at once", "log10_chance_that_a_colliding_molecule_reacts_before_it_leaves": {"r²SCAN+rVV10": [-21.5, -18.3, -16.1, -14.5], "rev-vdW-DF2": [-20.4, -17.4, -15.4, -13.8], "optB88-vdW": [-20.0, -17.1, -15.1, -13.6], "HSE06-D3(BJ)": [-20.8, -17.8, -15.6, -14.1], "ωB97M-V": [-24.8, -21.0, -18.4, -16.4], "spread": [4.8, 3.9, 3.3, 2.8]}, "log10_rate_per_site_per_second_if_it_were_the_only_reaction": {"r²SCAN+rVV10": [-17.0, -13.9, -11.7, -10.1], "rev-vdW-DF2": [-16.0, -13.0, -11.0, -9.5], "optB88-vdW": [-15.6, -12.7, -10.7, -9.3], "HSE06-D3(BJ)": [-16.4, -13.4, -11.3, -9.8], "ωB97M-V": [-20.4, -16.6, -14.0, -12.1], "spread": [4.8, 3.9, 3.3, 2.8]}}, {"equation": "BuSH → SBu* + H*, by S–H scission, opening one of the face's Si–Si bonds", "note": "By r²SCAN+rVV10 at 450 °C its product mostly falls back, so its rate rests on the assumed further step, and would be higher if that is quicker.", "vibrations": "calculated", "over_its_transition_state_from_the_bound_molecule": {"log10_prefactor_per_second_at_250_C": 11.6, "log10_rate_constant_per_second": {"r²SCAN+rVV10": [-8.4, -4.6, -2.0, -0.1], "rev-vdW-DF2": [-7.0, -3.4, -1.0, 0.7], "optB88-vdW": [-7.6, -3.9, -1.5, 0.4], "HSE06-D3(BJ)": [-7.4, -3.8, -1.3, 0.5], "ωB97M-V": [-9.5, -5.4, -2.7, -0.7], "spread": [2.5, 2.0, 1.7, 1.4]}}, "log10_rate_per_site_per_second_if_it_were_the_only_reaction": {"r²SCAN+rVV10": [-17.1, -14.0, -12.1, -11.9], "rev-vdW-DF2": [-15.7, -12.8, -11.7, -11.8], "optB88-vdW": [-14.7, -12.1, -10.5, -10.6], "HSE06-D3(BJ)": [-15.1, -12.4, -11.5, -11.7], "ωB97M-V": [-17.2, -14.1, -12.0, -11.2], "spread": [2.5, 2.0, 1.6, 1.3]}}]}, "run_times": ["placing of the adsorbate's starts, by geometry alone: 4 s on 4 vCPUs (Intel Xeon).", "relaxations with a learned potential, and not DFT, 2 runs (99 atoms): 1 to 33 s each on one shared H100.", "anneals by molecular dynamics, and relaxations with a learned potential, and not DFT, 3 runs (97 to 99 atoms): 30 to 43 s each on one shared H100.", "search for poses with the learned potential PET-MAD-S 1.6.0 and D3 (99 atoms): 1,318 s on 16 vCPUs (AMD EPYC).", "r²SCAN+rVV10 relaxation, with the learned potential PET-MAD choosing the steps, 12 runs (84 to 99 atoms): 37 to 137 s each on 16 vCPUs (AMD EPYC, Intel Xeon).", "r²SCAN+rVV10 single point, with a search for lower electronic states, 13 runs (84 to 99 atoms): 64 to 278 s each on 16 vCPUs (AMD EPYC, Intel Xeon).", "r²SCAN+rVV10 relaxation of a molecule in the DFT code, with the learned potential PET-MAD choosing the steps, 2 runs (2 to 15 atoms): 24 to 37 s each on 8 vCPUs (AMD EPYC, Intel Xeon).", "r²SCAN+rVV10 single point of a molecule in the DFT code, with a search for lower electronic states, 2 runs (2 to 15 atoms): 36 to 60 s each on 8 vCPUs (AMD EPYC, Intel Xeon).", "search for the step's paths with the learned potential PET-MAD and D3(BJ), 2 runs (99 atoms): 1,484 to 2,639 s each on 16 vCPUs (AMD EPYC, Intel Xeon).", "first guesses at the step's saddles with the learned potential PET-MAD and D3(BJ), 2 runs (99 atoms): 256 to 457 s each on 16 vCPUs (AMD EPYC, Intel Xeon).", "searches for saddles and their ends with a learned potential, and not DFT, 6 runs (99 atoms): 20 to 179 s each on one shared H100.", "turning groups about their bonds, with no energies, 2 runs: 4 s each on 4 vCPUs (AMD EPYC).", "checks of the proposed structures with the learned potential PET-MAD and D3(BJ), 2 runs (99 atoms): 90 to 96 s each on 8 vCPUs (AMD EPYC, Intel Xeon).", "r²SCAN+rVV10 search for saddles and their ends in the DFT code, with the learned potential PET-MAD choosing the steps, 2 runs (99 atoms): 1,230 to 2,751 s each on 32 vCPUs (Intel Xeon).", "rev-vdW-DF2 single point of a molecule in the DFT code, with a search for lower electronic states, 2 runs (2 to 15 atoms): 18 to 25 s each on 8 vCPUs (AMD EPYC, Intel Xeon).", "optB88-vdW single point of a molecule in the DFT code, with a search for lower electronic states, 2 runs (2 to 15 atoms): 19 to 28 s each on 8 vCPUs (AMD EPYC, Intel Xeon).", "HSE06-D3(BJ) single point of a molecule in the DFT code, with a search for lower electronic states, 2 runs (2 to 15 atoms): 27 to 35 s each on 8 vCPUs (AMD EPYC, Intel Xeon).", "ωB97M-V single point of a molecule in the DFT code, with a search for lower electronic states, 2 runs (2 to 15 atoms): 21 to 89 s each on 8 vCPUs (AMD EPYC).", "rev-vdW-DF2 single point, with a search for lower electronic states, 2 runs (84 to 99 atoms): 56 to 141 s each on 16 vCPUs (AMD EPYC, Intel Xeon).", "optB88-vdW single point, with a search for lower electronic states, 2 runs (84 to 99 atoms): 51 to 136 s each on 16 vCPUs (AMD EPYC, Intel Xeon).", "HSE06-D3(BJ) single point, with a search for lower electronic states, 2 runs (84 to 99 atoms): 251 to 308 s each on 16 vCPUs (AMD EPYC).", "ωB97M-V single point, with a search for lower electronic states, 2 runs (84 to 99 atoms): 1,958 to 4,483 s each on 16 vCPUs (Intel Xeon).", "rev-vdW-DF2 single points on 3 structures in the DFT code, with a search for lower electronic states (99 atoms): 131 s on 16 vCPUs (AMD EPYC).", "optB88-vdW single points on 3 structures in the DFT code, with a search for lower electronic states (99 atoms): 175 s on 16 vCPUs (AMD EPYC).", "HSE06-D3(BJ) single points on 3 structures in the DFT code, with a search for lower electronic states (99 atoms): 3,973 s on 16 vCPUs (Intel Xeon).", "ωB97M-V single points on 3 structures in the DFT code, with a search for lower electronic states (99 atoms): 12,185 s on 16 vCPUs (Intel Xeon).", "rev-vdW-DF2 single points on 4 structures in the DFT code, with a search for lower electronic states (99 atoms): 513 s on 16 vCPUs (Intel Xeon).", "optB88-vdW single points on 4 structures in the DFT code, with a search for lower electronic states (99 atoms): 264 s on 16 vCPUs (AMD EPYC).", "HSE06-D3(BJ) single points on 4 structures in the DFT code, with a search for lower electronic states (99 atoms): 2,499 s on 16 vCPUs (AMD EPYC).", "ωB97M-V single points on 4 structures in the DFT code, with a search for lower electronic states (99 atoms): 5,039 s on 16 vCPUs (AMD EPYC).", "r²SCAN+rVV10 force constants by finite differences in the DFT code, 11 runs (84 to 99 atoms): 197 to 1,931 s each on 16 vCPUs (AMD EPYC, Intel Xeon).", "r²SCAN+rVV10 force constants by finite differences in the DFT code (15 atoms): 335 s on 8 vCPUs (AMD EPYC)."]}